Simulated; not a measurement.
{"material": "amorphous Dy₀.₉Hf₀.₁O₁.₅₅ on GaP", "family": "amorphous insulators on silicon, germanium and other cubic channels", "design": {"channel": "GaP", "host": "Dy", "guest": "Hf", "share": 0.1, "nitrogen": 0}, "what": "one periodic stack of amorphous Dy₀.₉Hf₀.₁O₁.₅₅ and GaP(001), with two interfaces", "formula": "Dy40Ga48Hf4O80P40", "method": "A stack is periodic, with two abrupt interfaces on GaP(001), and has no native oxide, interlayer, hydrogen or fixed charge. Both of the channel's faces end in Ga. The insulator has just enough extra anions to take the electrons of the faces' cut bonds. The insulator was melted and quenched between the faces by the learned potential PET-MAD, with every mass set to 25 u, under restraints that keep the channel whole, its back bonds free of anions, the anions apart and the film unpolarised. Then r²SCAN relaxed it for up to about eight steps at one k-point, with the channel's inner planes held, and lined up the two sides by the potentials at their atoms. The insulator's edges are medians over 6 cells of the glass alone, which PET-MAD quenched and r²SCAN relaxed. They are from PBE0 with 1/ε∞ of exact exchange, in one snapshot of PET-MAD's zero-point and 300 K vibrations. The channel's edges are HSE06's at r²SCAN's lattice, with the valence edge raised as spin–orbit coupling raises r²SCAN's. The code is our DFT code, but for the channel's lattice and spin–orbit shift and the glass's ε∞, which are VASP's.", "check_against_measurements": {"summary": "This method failed its check, against internal photoemission from one group on 12 channels and photoemission from seven groups on silicon. Between channels, a change in the insulator's conduction edge over the channel's valence edge was 0.68 eV off (root mean square), where 0.5 was allowed and predicting no change gives 0.70. A change of insulator was 0.69 eV off for electrons, against 0.64, and 0.87 for holes, against 0.92. Without silica, both were about twice as far off as predicting no change. Against internal photoemission, the conduction edges of insulators other than silica lay 0.5 eV too low on silicon, on average, and 0.5 eV too high on germanium. Barriers for holes were 0.7 eV too high on average, and Al₂O₃'s and HfO₂'s on silicon 0.9 to 2.3 eV too high. Nine of the alloy channels weren't compared, SiGe among them. The channel's gap, which the barrier for electrons subtracts, is unchecked, as are the density, the permittivity and the bonds.", "properties": {}}, "known_limit": "Where our DFT code holds a lanthanide's 4f shell in the core, it uses pslibrary's PAW files with an added f projector. That projector was set by agreement with VASP, so a repeat in VASP isn't wholly independent.", "caveats": ["The potential feels no long-range field, and it sets where the ions near the interface end up, and so the interface's dipole. Melting eight pairs again in r²SCAN moved their mean barriers by up to 0.7 eV, and the standard errors leave that out.", "A stack has a gap if r²SCAN gives it over 0.3 eV at its one k-point. The others are averaged in, and the mean is unsound if they are the majority.", "The learned potential treated Dy as Y. DFT has Dy with its 4f shell in the core, so the edges leave out any 4f levels.", "By our own rule, a cell is partly crystallised if its cations' strongest Bragg peak is over half a perfect crystal's. Glassy ones have 0.15 to 0.4 of it, and some lie between.", "The hybrid's gaps of these glasses can miss those of real films by about 2 eV either way. Silica's is 9.9 eV against a measured 8.9 (Afanas'ev and Stesmans, 2000)."], "this_stack": {"electron_barrier_ev": 1.36, "hole_barrier_ev": 1.933, "r2scan_gap_at_one_k_point_ev": 2.127}, "mean_of_all_stacks": {"electron_barrier_ev": 1.141, "hole_barrier_ev": 2.152, "percent_with_a_gap": 100.0}, "partly_crystallised": false, "strongest_bragg_peak_of_the_cations": 0.345, "mean_atom_of_the_channel_faces": {"bonds_to_insulator_anions": 1.938, "bonds_to_insulator_cations": 0.0, "bonds_along_the_face": 0.0, "share_with_under_four_bonds": 0.062}, "largest_force_left_ev_angstrom": 0.771, "quench_ps": 13.8, "structure_from_learned_potential": {"lattice_angstrom": [[10.9, 0.0, 0.0], [0.0, 10.9, 0.0], [0.0, 0.0, 30.89]], "sites_fractional": [["Ga", 0.9806, 0.0021, 0.4401], ["Ga", 0.2805, 0.2394, 0.4458], ["Ga", 0.0224, 0.5116, 0.4394], ["Ga", 0.2292, 0.7298, 0.4537], ["Ga", 0.5182, 0.0007, 0.4343], ["Ga", 0.723, 0.2306, 0.44], ["Ga", 0.4635, 0.491, 0.4491], ["Ga", 0.7958, 0.7666, 0.4393], ["P", 0.1323, 0.3603, 0.4017], ["P", 0.3815, 0.1199, 0.3952], ["P", 0.1282, 0.8779, 0.4038], ["P", 0.3655, 0.6292, 0.4024], ["P", 0.6162, 0.3841, 0.4021], ["P", 0.8682, 0.1311, 0.3957], ["P", 0.6399, 0.8655, 0.3955], ["P", 0.8878, 0.6226, 0.3949], ["Ga", 0.0017, 0.2524, 0.3536], ["Ga", 0.2471, 0.9964, 0.354], ["Ga", 0.0081, 0.7569, 0.3533], ["Ga", 0.2495, 0.4976, 0.3556], ["Ga", 0.5021, 0.2543, 0.3529], ["Ga", 0.75, 0.9996, 0.3514], ["Ga", 0.4987, 0.7463, 0.355], ["Ga", 0.7486, 0.5005, 0.354], ["P", 0.125, 0.125, 0.3088], ["P", 0.375, 0.375, 0.3088], ["P", 0.125, 0.625, 0.3088], ["P", 0.375, 0.875, 0.3088], ["P", 0.625, 0.125, 0.3088], ["P", 0.875, 0.375, 0.3088], ["P", 0.625, 0.625, 0.3088], ["P", 0.875, 0.875, 0.3088], ["Ga", 0.0, 0.0, 0.2647], ["Ga", 0.25, 0.25, 0.2647], ["Ga", 0.0, 0.5, 0.2647], ["Ga", 0.25, 0.75, 0.2647], ["Ga", 0.5, 0.0, 0.2647], ["Ga", 0.75, 0.25, 0.2647], ["Ga", 0.5, 0.5, 0.2647], ["Ga", 0.75, 0.75, 0.2647], ["P", 0.125, 0.375, 0.2205], ["P", 0.375, 0.125, 0.2205], ["P", 0.125, 0.875, 0.2205], ["P", 0.375, 0.625, 0.2205], ["P", 0.625, 0.375, 0.2205], ["P", 0.875, 0.125, 0.2205], ["P", 0.625, 0.875, 0.2205], ["P", 0.875, 0.625, 0.2205], ["Ga", 0.0, 0.25, 0.1764], ["Ga", 0.25, 0.0, 0.1764], ["Ga", 0.0, 0.75, 0.1764], ["Ga", 0.25, 0.5, 0.1764], ["Ga", 0.5, 0.25, 0.1764], ["Ga", 0.75, 0.0, 0.1764], ["Ga", 0.5, 0.75, 0.1764], ["Ga", 0.75, 0.5, 0.1764], ["P", 0.125, 0.125, 0.1323], ["P", 0.375, 0.375, 0.1323], ["P", 0.125, 0.625, 0.1323], ["P", 0.375, 0.875, 0.1323], ["P", 0.625, 0.125, 0.1323], ["P", 0.875, 0.375, 0.1323], ["P", 0.625, 0.625, 0.1323], ["P", 0.875, 0.875, 0.1323], ["Ga", 0.0077, 0.9966, 0.0878], ["Ga", 0.2458, 0.2555, 0.0867], ["Ga", 0.0031, 0.4982, 0.0852], ["Ga", 0.2468, 0.7571, 0.0883], ["Ga", 0.5085, 0.9965, 0.0879], ["Ga", 0.7512, 0.2484, 0.0893], ["Ga", 0.4948, 0.5069, 0.0897], ["Ga", 0.7528, 0.7471, 0.0879], ["P", 0.1297, 0.3782, 0.0354], ["P", 0.3816, 0.1289, 0.0461], ["P", 0.1423, 0.8896, 0.0395], ["P", 0.3663, 0.6299, 0.0446], ["P", 0.6375, 0.3947, 0.0483], ["P", 0.877, 0.1181, 0.0464], ["P", 0.6356, 0.8713, 0.0424], ["P", 0.8819, 0.6322, 0.0415], ["Ga", 0.9776, 0.2515, 0.0004], ["Ga", 0.2922, 0.0031, 0.992], ["Ga", 0.0131, 0.761, 0.999], ["Ga", 0.2286, 0.5468, 0.9927], ["Ga", 0.4936, 0.2823, 0.0153], ["Ga", 0.7911, 0.9733, 0.9994], ["Ga", 0.4828, 0.7618, 0.0028], ["Ga", 0.771, 0.4967, 0.9973], ["Dy", 0.2632, 0.5626, 0.7444], ["Dy", 0.9546, 0.0851, 0.8058], ["O", 0.6161, 0.1969, 0.7498], ["O", 0.5841, 0.073, 0.6497], ["O", 0.7224, 0.5159, 0.9401], ["O", 0.1188, 0.2714, 0.6672], ["O", 0.027, 0.5107, 0.6181], ["Hf", 0.5655, 0.5144, 0.6759], ["O", 0.4819, 0.9933, 0.8859], ["O", 0.8945, 0.4278, 0.6869], ["Dy", 0.3012, 0.9507, 0.7304], ["Dy", 0.803, 0.2991, 0.9155], ["O", 0.9495, 0.8859, 0.8248], ["O", 0.2553, 0.588, 0.8184], ["O", 0.6246, 0.1071, 0.4638], ["O", 0.6335, 0.337, 0.6803], ["O", 0.8843, 0.4286, 0.8744], ["O", 0.4853, 0.569, 0.8562], ["O", 0.3383, 0.8071, 0.595], ["Dy", 0.9627, 0.2643, 0.517], ["O", 0.6015, 0.754, 0.5718], ["Dy", 0.6395, 0.8724, 0.5177], ["O", 0.3554, 0.9515, 0.8001], ["O", 0.2366, 0.7997, 0.8626], ["O", 0.8354, 0.5249, 0.5609], ["O", 0.5058, 0.3466, 0.8041], ["Dy", 0.9357, 0.4606, 0.808], ["O", 0.4974, 0.9004, 0.7094], ["O", 0.0862, 0.076, 0.8651], ["Dy", 0.9021, 0.992, 0.9029], ["Dy", 0.1887, 0.6098, 0.8933], ["O", 0.7311, 0.705, 0.4893], ["O", 0.1853, 0.5642, 0.6806], ["O", 0.0745, 0.0264, 0.7489], ["O", 0.1658, 0.9503, 0.6679], ["O", 0.0334, 0.5918, 0.7546], ["Dy", 0.2189, 0.4195, 0.6314], ["O", 0.1116, 0.6202, 0.4732], ["O", 0.4608, 0.5143, 0.7378], ["O", 0.327, 0.2111, 0.8673], ["Dy", 0.8344, 0.6257, 0.8879], ["O", 0.7524, 0.0412, 0.793], ["O", 0.6833, 0.584, 0.723], ["O", 0.3289, 0.1471, 0.7225], ["O", 0.5157, 0.6903, 0.6657], ["Dy", 0.6231, 0.1709, 0.5336], ["O", 0.2804, 0.2374, 0.5964], ["O", 0.1494, 0.9754, 0.5675], ["Dy", 0.3284, 0.9671, 0.5315], ["O", 0.7566, 0.8311, 0.8847], ["O", 0.1736, 0.4118, 0.8806], ["O", 0.2549, 0.7617, 0.7587], ["Dy", 0.1431, 0.223, 0.733], ["O", 0.8835, 0.8865, 0.4693], ["O", 0.9806, 0.1816, 0.945], ["Hf", 0.6272, 0.7581, 0.715], ["O", 0.7837, 0.6247, 0.8213], ["Dy", 0.4109, 0.6566, 0.5503], ["Dy", 0.4498, 0.3017, 0.7362], ["Dy", 0.0893, 0.7499, 0.8067], ["O", 0.8326, 0.1061, 0.692], ["O", 0.7561, 0.3815, 0.7891], ["Dy", 0.5149, 0.8796, 0.6269], ["O", 0.7099, 0.8493, 0.6524], ["O", 0.5768, 0.7484, 0.7812], ["O", 0.7677, 0.0006, 0.5512], ["Dy", 0.7301, 0.5084, 0.5033], ["O", 0.8338, 0.1479, 0.8665], ["O", 0.016, 0.6398, 0.8596], ["Dy", 0.1388, 0.8202, 0.6155], ["Hf", 0.0047, 0.574, 0.6869], ["O", 0.7248, 0.0314, 0.948], ["O", 0.4703, 0.9129, 0.4814], ["O", 0.7571, 0.291, 0.4963], ["O", 0.4666, 0.3324, 0.9618], ["O", 0.6144, 0.2874, 0.8884], ["Dy", 0.1462, 0.2296, 0.9058], ["Dy", 0.8397, 0.3953, 0.6173], ["O", 0.5536, 0.701, 0.953], ["Dy", 0.7564, 0.8393, 0.8091], ["Dy", 0.7902, 0.7088, 0.6078], ["Dy", 0.5062, 0.2457, 0.6251], ["O", 0.2702, 0.0985, 0.9437], ["O", 0.0124, 0.0875, 0.4906], ["Dy", 0.3896, 0.7519, 0.8145], ["O", 0.8564, 0.3577, 0.9839], ["O", 0.105, 0.6483, 0.9663], ["Dy", 0.517, 0.5176, 0.9241], ["O", 0.9112, 0.8736, 0.9697], ["O", 0.4862, 0.2974, 0.554], ["Dy", 0.0356, 0.5591, 0.5426], ["O", 0.283, 0.1617, 0.5003], ["O", 0.5072, 0.0092, 0.5626], ["O", 0.2886, 0.768, 0.5078], ["O", 0.9298, 0.4591, 0.4857], ["Dy", 0.613, 0.532, 0.7928], ["O", 0.4173, 0.8996, 0.9756], ["O", 0.9565, 0.9729, 0.6223], ["Dy", 0.9609, 0.9397, 0.5396], ["Dy", 0.1124, 0.1248, 0.6186], ["Dy", 0.9559, 0.932, 0.6946], ["Dy", 0.6554, 0.0314, 0.719], ["Dy", 0.7813, 0.0747, 0.62], ["O", 0.946, 0.2145, 0.5865], ["Dy", 0.466, 0.178, 0.9144], ["O", 0.2581, 0.3648, 0.7663], ["O", 0.4122, 0.4027, 0.6593], ["O", 0.9754, 0.2741, 0.7738], ["Dy", 0.2838, 0.9993, 0.8606], ["Hf", 0.3077, 0.3246, 0.5377], ["O", 0.3233, 0.5439, 0.9439], ["Dy", 0.5969, 0.884, 0.9245], ["O", 0.355, 0.3762, 0.4715], ["O", 0.5253, 0.5488, 0.5006], ["O", 0.6987, 0.248, 0.5957], ["O", 0.965, 0.739, 0.6649], ["Dy", 0.3303, 0.3981, 0.8328], ["O", 0.7062, 0.5455, 0.633], ["O", 0.7783, 0.8548, 0.7352], ["O", 0.2996, 0.5016, 0.5691], ["Dy", 0.6628, 0.2177, 0.8202], ["O", 0.1216, 0.3676, 0.5354], ["O", 0.9841, 0.7524, 0.5672], ["Dy", 0.7936, 0.2964, 0.7246]]}, "structure_after_r2scan": {"lattice_angstrom": [[10.9, 0.0, 0.0], [0.0, 10.9, 0.0], [0.0, 0.0, 30.89]], "sites_fractional": [["Ga", 0.981, 0.9961, 0.4391], ["Ga", 0.2775, 0.2309, 0.4449], ["Ga", 0.019, 0.5044, 0.4387], ["Ga", 0.2237, 0.7216, 0.4518], ["Ga", 0.5167, 0.9951, 0.4328], ["Ga", 0.7211, 0.2298, 0.4382], ["Ga", 0.4596, 0.4821, 0.4476], ["Ga", 0.795, 0.7571, 0.4403], ["P", 0.1319, 0.356, 0.4009], ["P", 0.3805, 0.1156, 0.3937], ["P", 0.1286, 0.8746, 0.4024], ["P", 0.3634, 0.6241, 0.4013], ["P", 0.6152, 0.383, 0.4004], ["P", 0.8684, 0.1283, 0.3953], ["P", 0.6405, 0.8595, 0.3956], ["P", 0.8874, 0.6188, 0.3939], ["Ga", 0.0007, 0.2506, 0.3533], ["Ga", 0.2461, 0.9947, 0.3533], ["Ga", 0.0063, 0.755, 0.3532], ["Ga", 0.2475, 0.4947, 0.3552], ["Ga", 0.501, 0.2524, 0.3528], ["Ga", 0.7485, 0.9973, 0.3518], ["Ga", 0.4973, 0.7441, 0.355], ["Ga", 0.7477, 0.4995, 0.3536], ["P", 0.125, 0.125, 0.3088], ["P", 0.375, 0.375, 0.3088], ["P", 0.125, 0.625, 0.3088], ["P", 0.375, 0.875, 0.3088], ["P", 0.625, 0.125, 0.3088], ["P", 0.875, 0.375, 0.3088], ["P", 0.625, 0.625, 0.3088], ["P", 0.875, 0.875, 0.3088], ["Ga", 0.0, 0.0, 0.2647], ["Ga", 0.25, 0.25, 0.2647], ["Ga", 0.0, 0.5, 0.2647], ["Ga", 0.25, 0.75, 0.2647], ["Ga", 0.5, 0.0, 0.2647], ["Ga", 0.75, 0.25, 0.2647], ["Ga", 0.5, 0.5, 0.2647], ["Ga", 0.75, 0.75, 0.2647], ["P", 0.125, 0.375, 0.2205], ["P", 0.375, 0.125, 0.2205], ["P", 0.125, 0.875, 0.2205], ["P", 0.375, 0.625, 0.2205], ["P", 0.625, 0.375, 0.2205], ["P", 0.875, 0.125, 0.2205], ["P", 0.625, 0.875, 0.2205], ["P", 0.875, 0.625, 0.2205], ["Ga", 0.0, 0.25, 0.1764], ["Ga", 0.25, 0.0, 0.1764], ["Ga", 0.0, 0.75, 0.1764], ["Ga", 0.25, 0.5, 0.1764], ["Ga", 0.5, 0.25, 0.1764], ["Ga", 0.75, 0.0, 0.1764], ["Ga", 0.5, 0.75, 0.1764], ["Ga", 0.75, 0.5, 0.1764], ["P", 0.125, 0.125, 0.1323], ["P", 0.375, 0.375, 0.1323], ["P", 0.125, 0.625, 0.1323], ["P", 0.375, 0.875, 0.1323], ["P", 0.625, 0.125, 0.1323], ["P", 0.875, 0.375, 0.1323], ["P", 0.625, 0.625, 0.1323], ["P", 0.875, 0.875, 0.1323], ["Ga", 0.0056, 0.9978, 0.0874], ["Ga", 0.2443, 0.2548, 0.0863], ["Ga", 0.0002, 0.4968, 0.0849], ["Ga", 0.2463, 0.7566, 0.088], ["Ga", 0.5057, 0.9968, 0.0879], ["Ga", 0.7505, 0.2485, 0.0892], ["Ga", 0.4942, 0.507, 0.0893], ["Ga", 0.7511, 0.746, 0.0879], ["P", 0.1208, 0.3713, 0.0352], ["P", 0.3764, 0.1244, 0.0453], ["P", 0.1367, 0.8861, 0.0392], ["P", 0.3631, 0.6271, 0.0442], ["P", 0.6341, 0.3911, 0.0476], ["P", 0.8691, 0.114, 0.0456], ["P", 0.6263, 0.8655, 0.043], ["P", 0.8739, 0.626, 0.0409], ["Ga", 0.9653, 0.2448, 0.9978], ["Ga", 0.284, 0.9971, 0.9916], ["Ga", 0.0027, 0.7574, 0.9997], ["Ga", 0.2173, 0.5404, 0.9952], ["Ga", 0.49, 0.2767, 0.0147], ["Ga", 0.7757, 0.9665, 0.0001], ["Ga", 0.4758, 0.7594, 0.0003], ["Ga", 0.7634, 0.4885, 0.9946], ["Dy", 0.2292, 0.5473, 0.7459], ["Dy", 0.9318, 0.0577, 0.803], ["O", 0.588, 0.1794, 0.7431], ["O", 0.5588, 0.0487, 0.6507], ["O", 0.7079, 0.5057, 0.9379], ["O", 0.1175, 0.2543, 0.6649], ["O", 0.0188, 0.4886, 0.6173], ["Hf", 0.5845, 0.4914, 0.6709], ["O", 0.4758, 0.9967, 0.8826], ["O", 0.8921, 0.3881, 0.6875], ["Dy", 0.2623, 0.9362, 0.7338], ["Dy", 0.7858, 0.2919, 0.9112], ["O", 0.9228, 0.8564, 0.7917], ["O", 0.2094, 0.5721, 0.8214], ["O", 0.6176, 0.1099, 0.4583], ["O", 0.6557, 0.3162, 0.666], ["O", 0.8754, 0.422, 0.8718], ["O", 0.4508, 0.535, 0.8572], ["O", 0.323, 0.7901, 0.593], ["Dy", 0.9511, 0.2527, 0.5161], ["O", 0.5738, 0.7251, 0.5696], ["Dy", 0.6259, 0.8482, 0.52], ["O", 0.3255, 0.9222, 0.8026], ["O", 0.2651, 0.7768, 0.8765], ["O", 0.8313, 0.4919, 0.5601], ["O", 0.4786, 0.3256, 0.8019], ["Dy", 0.9008, 0.4276, 0.8029], ["O", 0.4527, 0.8685, 0.7089], ["O", 0.0617, 0.0419, 0.8644], ["Dy", 0.8863, 0.9898, 0.9069], ["Dy", 0.171, 0.6015, 0.8972], ["O", 0.7342, 0.6934, 0.4905], ["O", 0.1685, 0.5429, 0.6805], ["O", 0.0617, 0.0224, 0.7449], ["O", 0.1471, 0.9296, 0.6684], ["O", 0.0057, 0.5555, 0.7525], ["Dy", 0.2196, 0.402, 0.6323], ["O", 0.1096, 0.6107, 0.4726], ["O", 0.4275, 0.5433, 0.7486], ["O", 0.3045, 0.1962, 0.8658], ["Dy", 0.8198, 0.618, 0.8863], ["O", 0.7262, 0.0205, 0.789], ["O", 0.651, 0.5417, 0.7267], ["O", 0.3037, 0.1313, 0.7271], ["O", 0.5084, 0.6598, 0.6637], ["Dy", 0.6124, 0.1485, 0.53], ["O", 0.2721, 0.2212, 0.5945], ["O", 0.1412, 0.9599, 0.5664], ["Dy", 0.3221, 0.9556, 0.5312], ["O", 0.7485, 0.8275, 0.8803], ["O", 0.158, 0.3966, 0.8852], ["O", 0.2067, 0.7453, 0.7606], ["Dy", 0.1181, 0.2143, 0.732], ["O", 0.8937, 0.8721, 0.4667], ["O", 0.9612, 0.1658, 0.943], ["Hf", 0.5435, 0.7126, 0.7267], ["O", 0.7774, 0.6054, 0.8183], ["Dy", 0.3959, 0.6414, 0.5479], ["Dy", 0.4189, 0.2855, 0.7353], ["Dy", 0.0417, 0.7056, 0.8013], ["O", 0.8099, 0.0702, 0.6922], ["O", 0.7265, 0.3493, 0.7888], ["Dy", 0.501, 0.8515, 0.6262], ["O", 0.7045, 0.8523, 0.6338], ["O", 0.5466, 0.7198, 0.7941], ["O", 0.7602, 0.9814, 0.5459], ["Dy", 0.7227, 0.4938, 0.5036], ["O", 0.8149, 0.1341, 0.8635], ["O", 0.9994, 0.6736, 0.8704], ["Dy", 0.1281, 0.8061, 0.6137], ["Hf", 0.9865, 0.5442, 0.6819], ["O", 0.709, 0.0222, 0.9482], ["O", 0.4707, 0.9152, 0.4815], ["O", 0.7491, 0.2809, 0.4956], ["O", 0.4632, 0.3257, 0.9611], ["O", 0.5977, 0.2754, 0.8847], ["Dy", 0.1274, 0.21, 0.9032], ["Dy", 0.827, 0.3613, 0.617], ["O", 0.5433, 0.6975, 0.9501], ["Dy", 0.7295, 0.8176, 0.8039], ["Dy", 0.8025, 0.7006, 0.6082], ["Dy", 0.5023, 0.2216, 0.6227], ["O", 0.2543, 0.0886, 0.9426], ["O", 0.0082, 0.0782, 0.4903], ["Dy", 0.3527, 0.7221, 0.8171], ["O", 0.8522, 0.3544, 0.9785], ["O", 0.096, 0.6429, 0.9691], ["Dy", 0.4984, 0.5101, 0.9255], ["O", 0.8985, 0.8698, 0.9712], ["O", 0.4792, 0.2799, 0.5523], ["Dy", 0.0259, 0.5387, 0.5419], ["O", 0.2807, 0.1479, 0.4983], ["O", 0.4999, 0.9901, 0.5641], ["O", 0.2868, 0.7634, 0.5046], ["O", 0.9207, 0.4512, 0.483], ["Dy", 0.5856, 0.5037, 0.7981], ["O", 0.4123, 0.8992, 0.9738], ["O", 0.9485, 0.9543, 0.6206], ["Dy", 0.9536, 0.9254, 0.5369], ["Dy", 0.1015, 0.1101, 0.6163], ["Dy", 0.951, 0.9152, 0.6941], ["Dy", 0.6217, 0.9987, 0.7167], ["Dy", 0.763, 0.0397, 0.6185], ["O", 0.9428, 0.1994, 0.5845], ["Dy", 0.4465, 0.1733, 0.9129], ["O", 0.2338, 0.3522, 0.7666], ["O", 0.4167, 0.3771, 0.6647], ["O", 0.946, 0.2449, 0.7721], ["Dy", 0.2719, 0.9739, 0.8646], ["Hf", 0.3006, 0.3094, 0.5367], ["O", 0.3103, 0.5343, 0.9466], ["Dy", 0.5861, 0.8796, 0.9204], ["O", 0.3522, 0.3668, 0.4703], ["O", 0.5195, 0.5425, 0.4984], ["O", 0.6896, 0.2148, 0.5909], ["O", 0.9463, 0.7178, 0.6643], ["Dy", 0.3054, 0.386, 0.8341], ["O", 0.7278, 0.5373, 0.6356], ["O", 0.6957, 0.811, 0.7316], ["O", 0.2922, 0.4819, 0.5696], ["Dy", 0.6319, 0.1884, 0.8179], ["O", 0.1151, 0.3539, 0.5303], ["O", 0.9788, 0.7349, 0.5658], ["Dy", 0.7731, 0.26, 0.7228]]}, "definitions": "The barrier for holes is the channel's valence edge less the insulator's, and that for electrons is the insulator's conduction edge less the channel's. By our own rule, the glass's valence edge passes over one filled level for every 20 anions, which in oxides usually puts it 0.2 to 0.7 eV under the highest, and with nitrogen can put it further. Its conduction edge passes over up to as many empty levels that are spread over fewer than ten atoms.", "run_times": ["r²SCAN and HSE06 on the channel's crystal in our DFT code (8 atoms): 15 s on 16 vCPUs (AMD EPYC).", "melt, quench and vibrations of the glass with PET-MAD, 6 runs (97 atoms): 1,335 to 1,439 s each on 4 vCPUs (AMD EPYC).", "r²SCAN relaxation of the glass in our DFT code, 6 runs (97 atoms): 155 to 1,156 s each on 16 vCPUs (AMD EPYC, Intel Xeon).", "levels of the glass in our DFT code, once with HSE06 and twice with dielectric-dependent PBE0, 6 runs (97 atoms): 269 to 826 s each on 16 vCPUs (AMD EPYC, Intel Xeon).", "melt and quench of the insulator on the channel with PET-MAD, 10 runs (212 atoms): 507 to 1,205 s each on 16 vCPUs (AMD EPYC, Intel Xeon).", "r²SCAN relaxation of the stack in our DFT code, 10 runs (212 atoms): 209 to 507 s each on 16 vCPUs (AMD EPYC, Intel Xeon)."]}